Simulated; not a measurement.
{"formula": "LiHgRhF6", "space_group": "P-31c", "property": "spin–orbit splittings at the band edges", "method": {"name": "r²SCAN with spin–orbit coupling", "program": "dft", "known_error": "In our tests on 11 semiconductors with no atom heavier than tellurium, r²SCAN's split-off energies were typically 5% under the measured ones (in Carrier and Wei, arXiv:cond-mat/0403409), while its gaps are usually too narrow, and its spin splittings have had only one test against measurement (Sakano et al., arXiv:1205.3005)."}, "notes": ["The bands, and so the gap, were made self-consistent with spin–orbit coupling, with no atom moved.", "The crystal has an inversion, which with time reversal keeps every level twofold, so no band's spins are split.", "Coordinates of k are in the reciprocal axes of the conventional cell.", "The remaining notes are on the crystal's structure and ground state.", "In our tests on compounds of Rh, Ir, Pd, Pt or Au with oxygen or a halogen, the gap in r²SCAN was typically 30 to 50% narrower than HSE06's, which may itself be too wide."], "structure": {"cell": {"a": 5.173, "c": 9.952}, "sites": [["Li", "2c", "1/3", "2/3", 0.25], ["Hg", "2b", 0, 0, 0], ["Rh", "2d", "2/3", "1/3", 0.25], ["F", "12i", 0.0045, 0.3591, 0.64]], "relaxed_in": "r²SCAN", "starting_structure": "a calculated one from the Alexandria database"}, "values": {"r²SCAN_gap_without_the_coupling_eV": 1.9, "r²SCAN_gap_with_the_coupling_eV": 1.83, "valence_top_at": "Γ", "conduction_bottom_at": "near k = (0.67, −0.33, 0.33)", "valence_spin_splitting_meV": 0, "valence_spin_splitting_coefficient_α_eV_Å": 0, "conduction_spin_splitting_meV": 0, "conduction_spin_splitting_coefficient_α_eV_Å": 0}, "ground_state": {"method": "r²SCAN", "program": "dft", "energy_above_hull_meV_per_atom": 0, "magnetic_order": "none"}, "notes_on_the_results": {"notes": ["Without the coupling, neither edge is a threefold level that lies clear of the other bands, so no split-off energy is given."]}, "run_times": {"this_property": ["r²SCAN+SOC single point with band energies (18 atoms, 48 k-points, with a search for the band edges over many further k-points): 8 s on 16 vCPUs (AMD EPYC)."]}}